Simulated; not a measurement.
{"formula": "CaTi4(AsO4)6", "space_group": "R-3", "property": "relaxed structure and formation energy", "method": {"name": "r²SCAN", "program": "dft", "known_error": "On oxides and halides in our tests, it missed measured formation enthalpies by 0.07 eV per atom and volumes by 1% on average. Its competing phases and elements may have used any of our builds. Put on one zero, their energies agreed within 0.13 meV per atom in nine of ten, but about one magnetic run in fifty ended in another state."}, "notes": ["A learned potential took the relaxation's first steps, and DFT finished it. No distortion of lower symmetry was looked for, except any that an order of spins or orbitals brings, so the crystal may be unstable against one.", "The hull is built from a list of measured and predicted phases of these elements, in the same method. Most of those were relaxed by a learned potential and then loosely by DFT, which in a few left the potential's cell as it was.", "In our tests the cohesive energies of 22 transition metals missed by 0.4 eV per atom on average, and a compound carries its elements' errors in proportion.", "A label such as Ti1 counts that element's sites, in the structure's order.", "Our list of phases has no other structure of this formula, so none was compared.", "In a wide-gap oxide of Ti, V, Nb, Ta, Mo or W, the gap in r²SCAN is typically 0 to 15% below the measured edge of absorption, by our tests."], "structure": {"cell": {"a": 8.62, "c": 22.641}, "sites": [["Ca", "3a", 0, 0, 0], ["Ti", "6c", 0, 0, 0.1452], ["Ti", "6c", 0, 0, 0.3578], ["As", "18f", 0.0049, 0.2836, 0.7474], ["O", "18f", -0.0027, 0.185, 0.8125], ["O", "18f", 0.0214, 0.1827, 0.0841], ["O", "18f", 0.0854, 0.2163, 0.4025], ["O", "18f", 0.09, 0.2122, 0.6943]], "relaxed_in": "r²SCAN", "before_relaxation": {"source": "a guess, made by putting other elements into another crystal's structure, and relaxing or resizing it with learned potentials", "space_group": "R-3", "cell": {"a": 8.683, "c": 22.571}, "sites": [["Ca", "3a", 0, 0, 0], ["Ti", "6c", 0, 0, 0.1455], ["Ti", "6c", 0, 0, 0.3589], ["As", "18f", 0.0052, 0.2845, 0.7474], ["O", "18f", 0.0019, 0.1856, 0.8121], ["O", "18f", 0.0176, 0.1799, 0.0839], ["O", "18f", 0.0811, 0.214, 0.4045], ["O", "18f", 0.083, 0.2107, 0.6928]]}}, "values": {"formation_energy_eV_per_atom": -2.155, "energy_above_hull_meV_per_atom": 0, "cohesive_energy_eV_per_atom": 5.19, "band_gap_eV": 3.54, "gap_is_direct": false, "least_direct_gap_eV": 3.55, "density_g_per_cm3": 3.64, "volume_Å3_per_atom": 13.87, "magnetic_order": "none", "dimensions_of_bonding": 3, "is_polar": false, "nearest_neighbours_Å": {"As–O": 1.68, "Ti–O": 1.87, "Ca–O": 2.42}, "neighbours": {"Ca": "6 O at 2.42 Å", "Ti1 and Ti2": "6 O at 1.87 to 2.03 Å [TiO₆ octahedron, angles 79 to 96°]", "As": "4 O (3 at 1.68 and 1 at 1.69 Å) [AsO₄ tetrahedron, angles 104 to 116°]", "O1, O3 and O4": "1 As at 1.68 to 1.69 Å and 1 Ti at 1.87 to 1.98 Å (As–O–Ti 136 to 150°)", "O2": "1 As at 1.68 Å, 1 Ti at 2.03 Å (As–O–Ti 134°) and 1 Ca at 2.42 Å"}, "shortest_distances_of_other_pairs_Å": {"Ca–Ti": 3.29}, "lowest_mixture_of_other_formulas": [{"formula": "TiAs2O7", "space_group": "P2_1/c", "share_of_atoms": 0.571, "formation_energy_eV_per_atom": -1.896, "structure_is_from": "the Materials Project"}, {"formula": "CaAs2O6", "space_group": "P-31m", "share_of_atoms": 0.257, "formation_energy_eV_per_atom": -1.935, "structure_is_from": "the Materials Project"}, {"formula": "TiO2", "space_group": "I4_1/amd", "share_of_atoms": 0.171, "formation_energy_eV_per_atom": -3.326, "structure_is_from": "the Materials Project"}], "energy_above_that_mixture_meV_per_atom": -3}, "notes_on_the_results": {"notes": ["Through its 6 O, Ca shares faces with 2 Ti, and corners with 6 As. Through its 6 O, Ti1 shares a face with 1 Ca, and corners with 6 As. Through its 6 O, Ti2 shares corners with 6 As. Through its 4 O, As shares corners with 1 Ca and 4 Ti.", "The formation energy is relative to fcc Ca, ω-Ti (lower in r²SCAN than its usual form), black As (not its usual form) and O₂ molecules.", "The TiO₂ in the mixture lies 14 meV per atom below its usual form, which is in space group P4_2/mnm (COD 9001681).", "The relaxed crystal is itself among the listed phases, one built by analogy with a form of CaTi₄P₆O₂₄.", "No moments survive from a start with parallel spins.", "The band gap is indirect, from the zone-boundary point k = (0.5, 0, 0.5) to a point near k = (0.29, 0.35, 0.75). At their nearest, the two edges' k-points lie 0.27 Å⁻¹ apart. The least direct gap lies at a point near k = (0.69, −0.33, 0.12). Here k is in the reciprocal axes of the conventional cell."]}, "run_times": {"relaxation_and_ground_state": ["The learned potential PET-MAD, first guess at the structure, which DFT may not use (35 atoms): 18 s on 4 vCPUs (AMD EPYC).", "r²SCAN single point, 2 runs (35 atoms): 9 s (25 k-points, spin-polarised) and 14 s (98 k-points) on 16 vCPUs (AMD EPYC).", "r²SCAN relaxation (35 atoms, 25 k-points, 6 steps): 12 s on 16 vCPUs (AMD EPYC).", "r²SCAN single point with band energies, 3 runs (35 atoms, 25 k-points): from 11 s (bands at 30 k-points) to 18 s (bands at 45 k-points) on 16 vCPUs (AMD EPYC), summing to 46 s.", "Together these used 23 vCPU-minutes."]}}